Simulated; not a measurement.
{"formula": "CsYbF3", "space_group": "Pm-3m", "property": "surface energy and work function", "of": {"face": "(1 1 0)", "terminations": ["half a plane of CsYbF, with 2 F at 1.62 Å beneath it as cut", "half a plane of CsYbF, with 2 F at 1.62 Å beneath it as cut"]}, "method": {"name": "r²SCAN on a slab", "program": "dft", "known_error": "In our r²SCAN tests, work functions were 0.2 eV too low on average and up to 0.7 (37 faces of 16 crystals), and five elements' mean surface energies within 21% of measurement; compounds' are untested."}, "notes": ["The surface stress is rough: in our test on one face of a metal, it went from 0.8 to 1.9 N/m with the mesh and the thickness.", "The cut leaves half of one plane on each side, and a face that ends in a whole plane can have very different values.", "The cut breaks 23.5 Cs–F (3.25 Å) and 6.7 Yb–F (2.30 Å) bonds per nm², for the two new faces together.", "The slab's two sides end in the same planes, but their atoms may lie differently, so its energy and stress are their means, and any pair of numbers has one for each.", "The slab is bare and stoichiometric. A learned potential (PET-OMat) chose its cut, and r²SCAN relaxed it from the crystal's own positions, with its middle held. A reconstruction may have been missed, and no other thickness was tried.", "The values leave out spin–orbit coupling.", "The remaining notes are on the crystal's structure and ground state.", "r²SCAN binds trivalent Yb too weakly, by about 0.6 eV for each Yb atom beyond its usual error, and divalent YbCl₂ by 0.4, in our tests against measurement."], "caution": "Some of these results are doubtful; see the notes after them.", "values": {"mean_surface_energy_J_per_m2": null, "work_function_eV": [2.45, 2.45], "mean_tensile_surface_stress_averaged_over_directions_N_per_m": 0.9, "outer_atoms_move_out_from_slab_middle_A": [{"Cs": -0.02, "Yb": -0.15, "F": -0.25}, {"Cs": -0.02, "Yb": -0.15, "F": -0.25}]}, "structure": {"cell": {"a": 4.591}, "sites": [["Cs", "1a", 0, 0, 0], ["Yb", "1b", 0.5, 0.5, 0.5], ["F", "3c", 0, 0.5, 0.5]], "relaxed_in": "r²SCAN", "starting_structure": "a calculated one from the Materials Project", "slab": {"atoms": 50, "thickness_A": 16.2, "surface_cell": {"a": 4.59, "b": 12.99, "gamma": 90.0}}}, "ground_state": {"method": "r²SCAN", "program": "dft", "energy_above_hull_meV_per_atom": 4, "magnetic_order": "none"}, "notes_on_the_results": {"notes": ["Those differ slightly, which adds to the error of any difference between the runs, and can by itself fail a check.", "Relaxed in a learned potential, the crystal would itself distort in this face's cell. That may have lowered the surface energy by up to 0.49 J/m², so it isn't given as a value. The slab's free planes may have distorted too, so its other values are less sure.", "The remaining notes are on the crystal's structure and ground state.", "r²SCAN puts ytterbium's filled 4f states too high, which often closes a gap. In that functional the crystal's electrons nearly fill whole bands, so the real one may well be a semiconductor.", "Spin–orbit coupling takes the ground state's density of states at the Fermi level from 0.28 to 0.00 per eV per atom."]}, "run_times": {"this_property": ["The learned potential PET-OMat, first guess at the structure, which DFT may not use (5 atoms): 8 s on 4 vCPUs (Intel Xeon).", "The learned potential PET-OMat, screening and relaxations of candidate slabs, 3 runs (at most 112 atoms): from 97 s (1 face) to 4.8 min (7 faces) on 16 vCPUs, summing to 9.0 min.", "r²SCAN relaxation in a fixed cell, 6 runs (cell with vacuum): from 48 s (30 atoms, 36 k-points, 6 steps) to 3.6 min (60 atoms, 24 k-points, 11 steps) on 16 vCPUs, summing to 11 min.", "r²SCAN single point, 9 runs: from 8 s (10 atoms, 1,215 k-points) to 2.0 min (50 atoms, 60 k-points, cell with vacuum) on 16 vCPUs (AMD EPYC), summing to 7.7 min.", "r²SCAN single point, 2 runs (5 atoms): 30 s (2,025 k-points) and 36 s (2,160 k-points) on 4 vCPUs (AMD EPYC).", "r²SCAN single point (30 atoms, 81 k-points, cell with vacuum): 7.5 min on 16 vCPUs (AMD EPYC).", "Together these used 9.5 vCPU-hours.", "These runs were for 6 cuts of its faces together."]}}